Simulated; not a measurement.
{"property": "adsorption energy", "adsorbate": "SnCl4", "adsorbate_name": "tin tetrachloride", "adsorbate_formula": "Cl4Sn", "surface": "bare monoclinic HfO₂(-111)", "series": ["Adsorption of the compounds MCl4 on bare monoclinic HfO₂(-111), changing the central atom M", "Adsorption of SnCl4 on bare oxides, changing the oxide", "Adsorption of SnCl4 on monoclinic HfO₂(-111), changing how the surface is ended"], "definition": "The energy of the slab with one adsorbate, less those of the relaxed clean slab and the free adsorbate, so that a negative one means binding. It has no zero-point, thermal or spin–orbit term.", "method": "Plane-wave PAW DFT, with a dipole correction and Gaussian smearing of 0.01 eV, extrapolated to none. r²SCAN+rVV10 relaxed the slabs at a cutoff of 570 eV with the Γ point. rev-vdW-DF2, RPBE-D3, HSE06-D3 and ωB97M-V are self-consistent single points on those structures, at 510 eV (570 for ωB97M-V). D3 is the dftd3 library's, with zero damping for RPBE and Becke–Johnson damping for HSE06. The free adsorbate is in a box, at Γ. The DFT code's cutoffs are the middle of a smooth edge, and its single points have its search for lower electronic states. The slab's runs have no spin, and that with the adsorbate was tested for a magnetic state.", "slab": "The slab was cut from the bulk crystal, with 3 trilayers, of which the lowest is held. Its back is bare and relaxed. Its cell has 72 O and 36 Hf, and one adsorbate on one side, which is 0.76 per nm².", "search": "The learned potential PET-MAD with D3 and another learned potential proposed poses from 208 starts and 48 further moves. DFT took a few steps in 10 trials, and went on to relax 3. The search was for the whole molecule, and didn't look for its reactions, whose products may lie much lower. Starts were put in contact, so a barrier may lie between the gas and a structure here.", "known_errors": "Against 25 measured energies of small molecules on bare MgO, TiO₂ and ZnO, r²SCAN+rVV10 passed our check. It missed them by 0.12 eV on average (20% of their mean), always binding too strongly, and changes between like cases by 0.08 eV (23%). The other methods' errors in the energies were 9% in rev-vdW-DF2, 17% in RPBE-D3, 24% in HSE06-D3 and 19% in ωB97M-V. None of those adsorbates had Cl or Sn, so this case counts as unchecked. In 76 adsorptions of molecules on silicon and, less often, its oxide and nitride, mostly weak ones, the mean differences from our values corrected to CCSD(T) were 8% (0.05 eV) for r²SCAN+rVV10, 10% for rev-vdW-DF2, 12% for ωB97M-V, 15% for RPBE-D3 and 17% for HSE06-D3. In 70 random cases, two searches that were at least as thorough as this one differed by over 0.05 eV in five (by up to 1.2 eV, or about 50%), and in a sixth only one of them found a minimum with the molecule whole. So a lower structure is missed in a few per cent or more. In 25 cases, 1.3 to 2 times the area moved the energy by 0.02 eV on average (1%), and 0.19 at most. In 27 cases on nine crystalline faces, a slab half as thick again moved it by 0.01 eV on average (1%) and 0.08 at most, but on rutile TiO₂(110) the thickness moved it by up to 0.3 eV (12%).", "adsorption_energy_eV": {"r²SCAN+rVV10": -2.85, "rev-vdW-DF2": -2.33, "RPBE-D3": -1.99, "HSE06-D3": -2.97, "ωB97M-V": -2.92}, "agreement": "The 5 functionals agree on the sign. They span 0.98 eV, or 34% of r²SCAN+rVV10's value.", "log10_of_the_desorption_rate_per_s": {"about": "Only an estimate, which takes the binding energy for the barrier. Its prefactor of 1e16 per second is assumed, and could be off by two or three powers of ten. Each 0.1 eV of error in the energy is about another, and r²SCAN+rVV10 mostly binds too strongly, so the true rate is probably higher, and may lie outside the range. A reaction may come first.", "150 °C": {"r²SCAN+rVV10": -18, "range_over_the_functionals": [-19, -8]}, "300 °C": {"r²SCAN+rVV10": -9, "range_over_the_functionals": [-10, -1]}}, "in_r²SCAN+rVV10": {"geometry": {"about": "A bond here is a distance within 0.4 Å of the sum of two covalent radii, or 0.3 Å with H.", "binding": "Its Sn is bonded to 1 O of the surface; 3 of its Cl are each bonded to 1 Hf of the surface.", "bonds_to_the_surface": {"adsorbate Sn (which had bonds to 4 Cl) to surface O (which had bonds to 2 Hf)": {"ang": [1.95], "bond_index_ICOBI": [0.68]}, "adsorbate Cl (which had bonds to 1 Sn) to surface Hf (which had bonds to 6 O)": {"ang": [2.75, 2.83, 2.84], "bond_index_ICOBI": [0.36, 0.3, 0.26]}}, "height_of_its_lowest_Cl_over_the_outermost_O_ang": 1.15, "its_most_changed_bonds_free_and_adsorbed_ang": {"Sn–Cl": [[2.295, 2.561], [2.295, 2.495], [2.295, 2.371], [2.295, 2.3]]}, "largest_move_in_the_slab_but_for_H_ang": {"O": 0.26}, "shortest_distance_to_its_periodic_images_ang": 7.52}, "parts_of_the_energy_eV": {"straining_the_slab": 1.35, "straining_the_adsorbate": 1.85, "joining_the_two_in_those_shapes": -6.05}, "rVV10's_term_within_the_whole_eV": -0.63, "bader_charges_e": {"net_on_the_adsorbate's_atoms": -0.15, "at_its_closest_bonds_before_and_after": {"adsorbate Sn (which had bonds to 4 Cl)": [2.08, 2.2], "surface O (which had bonds to 2 Hf)": [-1.25, -1.29], "adsorbate Cl (which had bonds to 1 Sn)": [-0.52, -0.62], "surface Hf (which had bonds to 6 O)": [2.69, 2.72]}}, "dipole_of_the_free_adsorbate_debye": 0.0, "shift_of_the_vacuum_level_on_adsorption_eV": 0.31, "vibrations": {"about": "Harmonic and unscaled. The slab is fixed but for atoms bonded to the adsorbate (unless 6.5 or more times as heavy as their partner), so some modes are partly the slab's. The zero-point change is with all of it fixed. The adsorbed list has only modes with over 12% of their kinetic energy on the adsorbate, so it may lack the Sn–O stretching against the surface, in which mostly the slab's lighter atom moves. Modes against the surface are rough, and those under 100 cm⁻¹ aren't listed.", "free_per_cm": [398, 396, 396, 359, 123, 122, 122], "adsorbed_per_cm": [387, 343, 315, 279, 234, 197, 182, 181, 176, 172, 166, 159, 146, 145, 135, 108, 103], "change_of_zero_point_energy_on_adsorption_eV": 0.03}, "other_relaxed_structures": [{"binding": "1 of its Cl is bonded to 1 Hf of the surface; 1 of its Cl is bonded to 2 Hf of the surface; its Sn is bonded to 2 O of the surface.", "closest_bonds": ["adsorbate Cl (which had bonds to 1 Sn) to surface Hf (which had bonds to 6 O), 2.73 Å", "adsorbate Cl (which had bonds to 1 Sn) to surface Hf (which had bonds to 6 O), 2.75 Å"], "energy_from_the_same_zero_eV": -2.52}, {"binding": "It is split into Cl3Sn (bonded to the surface's Hf and O) and Cl (bonded to the surface's Hf). Within the adsorbate 1 Sn–Cl bond opened.", "energy_from_the_same_zero_eV": -2.56}], "structure": {"about": "In Å, from the slab's nearest atom, with z along the outward normal.", "cell_ang": [[11.87, 0.0, 0.0], [-4.945, 11.033, 0.0], [0.0, 0.0, 30.0]], "adsorbate": ["Sn -0.44 -1.00 1.61", "Cl 1.23 -2.87 1.12", "Cl -2.12 0.84 1.78", "Cl 0.56 -0.57 3.63", "Cl -2.07 -2.73 1.63"], "nearest_atoms_of_the_slab": ["O 0.00 0.00 0.00", "Hf -1.72 1.06 -0.93", "Hf 0.89 -4.11 -1.40", "Hf -2.27 -2.93 -1.19", "O 2.86 -4.59 -0.69", "O -0.30 -2.30 -1.42", "O -2.79 -0.85 -0.71", "O -3.47 -4.51 -0.52", "O 2.85 -0.75 -0.56", "O -2.79 2.92 -0.54", "O -1.02 -4.66 -0.98", "Hf 3.99 -2.68 -0.92", "O 2.12 -2.56 -2.19", "Hf 1.06 -0.75 -1.64", "O -0.34 2.64 -0.91"]}}, "orbital_levels_from_the_vacuum_eV": {"about": "A thin slab's edges differ from a thick crystal's, and may be those of either face. An empty level within 1.2 eV of the vacuum is left out.", "r²SCAN+rVV10": {"clean_slab_over_the_whole_zone": {"highest_filled": -6.84, "lowest_empty": -2.36}, "free_adsorbate": {"highest_filled": -8.68, "lowest_empty": -3.93}, "clean_slab_on_the_mesh": {"highest_filled": -6.86, "lowest_empty": -2.3}, "with_the_adsorbate_on_the_mesh": {"highest_filled": -7.18, "lowest_empty": -4.12, "shares_of_those_on_the_adsorbate": [0.0, 0.83]}}, "HSE06": {"clean_slab_over_the_whole_zone": {"highest_filled": -7.52, "lowest_empty": -1.91}, "free_adsorbate": {"highest_filled": -9.37, "lowest_empty": -3.65}, "with_the_adsorbate_on_the_mesh": {"highest_filled": -7.87, "lowest_empty": -3.8, "shares_of_those_on_the_adsorbate": [0.0, 0.84]}}}, "runs_below": "They are those on the slab with its adsorbate, and any that ran out of memory. The references' had like inputs, and are left out with their warnings. The first steps were stopped after six on purpose, which the DFT code can call a failure.", "run_times": ["relaxations with a learned potential, and not DFT (113 atoms): 17 s on one shared H100.", "search for poses with the learned potential PET-MAD-S 1.6.0 and D3 (113 atoms): 1,288 s on 16 vCPUs (AMD EPYC).", "r²SCAN+rVV10 first steps from several poses in the DFT code, 3 runs (113 atoms): 332 to 534 s each on 8 vCPUs (AMD EPYC, Intel Xeon).", "r²SCAN+rVV10 relaxation, 3 runs (113 atoms): 89 to 576 s each on 8 vCPUs (AMD EPYC, Intel Xeon).", "r²SCAN+rVV10 forces at displaced structures, for vibrations, in the DFT code (113 atoms): 4,501 s on 8 vCPUs (Intel Xeon).", "r²SCAN+rVV10 single point, 3 runs (113 atoms): 328 to 469 s each on 8 vCPUs (Intel Xeon).", "rev-vdW-DF2 and RPBE single points (113 atoms): 74 s on 8 vCPUs (Intel Xeon).", "HSE06 single point (113 atoms): 889 s on 8 vCPUs (Intel Xeon).", "ωB97M-V single point (113 atoms): 3,038 s on 8 vCPUs (AMD EPYC)."]}